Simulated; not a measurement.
{"formula": "Ba3Si4", "space_group": "Immm", "property": "relaxed structure and formation energy", "method": {"name": "r²SCAN", "program": "dft", "known_error": "On alloys and other crystals with few anions or none in our tests, it missed measured formation enthalpies by 0.05 eV per atom and volumes by 1.5% on average. Its competing phases and elements may have used any of our builds. Put on one zero, their energies agreed within 0.13 meV per atom in nine of ten, but about one magnetic run in fifty ended in another state."}, "notes": ["A learned potential took the relaxation's first steps, and DFT finished it. No distortion of lower symmetry was looked for, except any that an order of spins or orbitals brings, so the crystal may be unstable against one.", "The hull is built from a list of measured and predicted phases of these elements, in the same method. Most of those were relaxed by a learned potential and then loosely by DFT, which in a few left the potential's cell as it was.", "The states at the Fermi level are averaged over about 0.1 eV.", "A label such as Ba1 counts that element's sites, in the structure's order.", "The formation energy is relative to bcc Ba and diamond Si."], "values": {"formation_energy_eV_per_atom": -0.494, "energy_above_hull_meV_per_atom": 19, "cohesive_energy_eV_per_atom": 4.03, "band_gap_eV": 0.0, "states_at_fermi_level_per_eV_per_atom": 0.54, "unenhanced_sommerfeld_coefficient_mJ_per_K2_per_mol_of_atoms": 1.28, "density_g_per_cm3": 4.35, "volume_Å3_per_atom": 28.56, "magnetic_order": "none", "dimensions_of_bonding": 3, "is_polar": false, "nearest_neighbours_Å": {"Si–Si": 2.42, "Ba–Si": 3.42}, "neighbours": {"Ba1": "12 Si (8 at 3.48 and 4 at 3.57 Å) and 6 Ba (4 at 4.07 and 2 at 4.09 Å)", "Ba2": "7 Si (4 at 3.42, 2 at 3.44 and 1 at 3.57 Å) and 8 Ba (2 at 4.07, 2 at 4.09 and 4 at 4.15 Å)", "Si1": "3 Si at 2.42 Å and 6 Ba (2 at 3.44 and 4 at 3.48 Å)", "Si2": "2 Si at 2.42 Å (116° apart) and 7 Ba (4 at 3.42 and 3 at 3.57 Å)"}, "lowest_mixture_of_other_formulas": [{"formula": "Ba3Si5", "space_group": "Cmcm", "share_of_atoms": 0.571, "formation_energy_eV_per_atom": -0.479, "structure_is_by_analogy": true}, {"formula": "BaSi", "space_group": "Cmcm", "share_of_atoms": 0.429, "formation_energy_eV_per_atom": -0.531, "structure_is_from": "the Materials Project"}], "energy_above_that_mixture_meV_per_atom": 7}, "measured": ["Measured on Ba3Si4 (P42/mnm): formation enthalpy -355 kJ/mol (give or take 0.032, by Knudsen effusion).", "Measured on Ba3Si4 (P42/mnm): formation enthalpy -354.9 kJ/mol (powder, Knudsen effusion vapour pressures)."], "structure": {"cell": {"a": 4.091, "b": 5.096, "c": 19.181}, "sites": [["Ba", "2a", 0, 0, 0], ["Ba", "4j", 0.5, 0, 0.1833], ["Si", "4i", 0, 0, 0.4369], ["Si", "4j", 0.5, 0, 0.3696]], "relaxed_in": "r²SCAN", "before_relaxation": {"source": "a calculated one from the Alexandria database", "space_group": "Immm", "cell": {"a": 4.102, "b": 5.093, "c": 19.304}, "sites": [["Ba", "2a", 0, 0, 0], ["Ba", "4j", 0.5, 0, 0.1836], ["Si", "4i", 0, 0, 0.4371], ["Si", "4j", 0.5, 0, 0.3693]]}}, "notes_on_the_results": {"notes": ["The crystal lies 19 meV per atom above another structure of this formula, one from the Materials Project in space group P4_2/mnm. That structure has a formation energy of −0.513 eV per atom and 31.3 Å³ per atom, and is listed with 28 atoms in its primitive cell. On its own mesh of k-points, that structure's gap is 0.1 eV in r²SCAN (a full calculation, which looks between those k-points, may find it up to 1 eV narrower, or closed). The Materials Project or the COD lists a sample in that space group.", "No lower state came from starting with parallel or opposed spins."]}, "run_times": {"relaxation_and_ground_state": ["The learned potential PET-MAD, first guess at the structure, which DFT may not use (7 atoms): 15 s on 4 vCPUs (AMD EPYC).", "r²SCAN single point, 10 runs: from 9 s (7 atoms, 160 k-points, light settings) to 21 s (14 atoms, 80 k-points, spin-polarised, light settings) on 4 vCPUs (AMD EPYC), summing to 2.2 min.", "r²SCAN single point, 3 runs (14 atoms, spin-polarised, light settings): from 8 s (98 k-points) to 9 s (120 k-points) on 16 vCPUs (AMD EPYC), summing to 26 s.", "r²SCAN relaxation (7 atoms, 240 k-points, 5 steps): 9 s on 16 vCPUs (AMD EPYC).", "r²SCAN single point with band energies (7 atoms, 240 k-points, bands at 186 k-points): 9 s on 16 vCPUs (AMD EPYC).", "Together these used 22 vCPU-minutes."]}}